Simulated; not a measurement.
{"formula": "Cs2Ag2SrI6", "space_group": "C2/m", "property": "electric field gradients and quadrupole couplings", "method": {"name": "r²SCAN+rVV10", "program": "dft", "known_error": "In our tests on 74 crystals, 83 quadrupole couplings of various elements lay typically 10% from the measured ones, and within 25% four times in five, though small ones can be far off."}, "notes": ["The gradients are for atoms at rest. Vzz is the tensor's principal value of largest size. A coupling is the size of eQVzz/h, for the isotope's tabulated quadrupole moment Q (Stone, IAEA, INDC(NDS)-0833, 2021). A site's number counts its element's sites in the structure's order.", "Spin–orbit coupling is left out, which can move the gradients at and beside I. In our tests it moved some heavy elements' by next to nothing, and Bi's in Bi₂Se₃ by over half.", "The remaining notes are on the crystal's structure and ground state.", "r²SCAN+rVV10 puts Cu's and Ag's filled d levels too high, so such a compound's gap is typically 1 to 2 eV too narrow, and can close."], "caution": "The crystal's structure or ground state is in some doubt; see the notes after the results.", "structure": {"cell": {"a": 15.645, "b": 8.617, "c": 8.597, "beta": 120.99}, "sites": [["Cs", "4i", 0.246, 0, 0.7184], ["Ag", "4i", 0.4391, 0, 0.3051], ["Sr", "2a", 0, 0, 0], ["I", "4i", 0.2377, 0, 0.1563], ["I", "8j", 0.0546, 0.2509, 0.3176]], "relaxed_in": "r²SCAN+rVV10", "starting_structure": "a calculated one from the Alexandria database"}, "values": {"sites": {"Cs": {"Vzz_1e21_V_per_m2": -1.29, "asymmetry": 0.4, "isotope": "133Cs", "quadrupole_coupling_size_MHz": 0.107, "highest_NQR_line_MHz": 0.023}, "Ag": {"Vzz_1e21_V_per_m2": 13.3, "asymmetry": 0.24}, "Sr": {"Vzz_1e21_V_per_m2": 2.34, "asymmetry": 0.76, "isotope": "87Sr", "quadrupole_coupling_size_MHz": 17.3, "highest_NQR_line_MHz": 2.74}, "I1": {"Vzz_1e21_V_per_m2": 28.0, "asymmetry": 0.01, "Vzz_axis": "towards a neighbouring Ag", "isotope": "127I", "quadrupole_coupling_size_MHz": 465, "highest_NQR_line_MHz": 140}, "I2": {"Vzz_1e21_V_per_m2": 22.5, "asymmetry": 0.46, "Vzz_axis": "towards a neighbouring Ag", "isotope": "127I", "quadrupole_coupling_size_MHz": 374, "highest_NQR_line_MHz": 108}}}, "ground_state": {"method": "r²SCAN+rVV10", "program": "dft", "energy_above_hull_meV_per_atom": 64, "magnetic_order": "none"}, "notes_on_the_results": {"notes": ["By Löwdin's projections, I1's p orbital along the axis of Vzz holds 1.71 electrons, and the two across it 1.86 each on average; I2's p orbital along the axis of Vzz holds 1.73 electrons, and the two across it 1.84 each on average. These counts move charge from anions to cations, so they compare only between sites with like neighbours, and to about 0.03 electron. In our tests an imbalance of under 0.2 electron followed the gradient poorly.", "The remaining notes are on the crystal's structure and ground state.", "The crystal's relaxation moved far from the starting structure."]}, "run_times": {"this_property": ["r²SCAN+rVV10 single point with electric field gradients (11 atoms, 72 k-points): 8 s on 16 vCPUs (AMD EPYC).", "r²SCAN+rVV10 single point (11 atoms, 72 k-points): 10 s on 16 vCPUs (AMD EPYC).", "Together these used 4.8 vCPU-minutes."]}}